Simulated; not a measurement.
{"title": "Dissociative adsorption, on bare Pt(111): Si₂H₆ dissociates at its bond to SiH₃", "sort": "dissociative adsorption", "process": "Steps of this sort occur in chemical vapour and atomic layer deposition. These molecules and this surface are one of many combinations that were calculated for comparison, and need not be a working process.", "equation": "Si₂H₆ → SiH₃* + SiH₃*", "notation": "A star marks what is bound to the surface. SiH₃ is silyl.", "surface": "bare Pt(111)", "molecules": ["Si₂H₆, disilane"], "series": [{"series": "on several surfaces: Si₂H₆ dissociates at its bond to SiH₃", "what_changes": "the surface", "here": "bare Pt(111)"}, {"series": "on bare Pt(111): SiH₃L dissociates at its bond to L", "what_changes": "the ligand L", "here": "SiH₃"}], "method": {"slab": "The slab was cut from the bulk crystal, with 4 atomic layers. The lowest 2 are held at the bulk's places. The cell has r²SCAN+rVV10's own lattice constants. For this record DFT relaxed all but the 32 held atoms of the slab's 64 (Pt₆₄), in a periodic cell of 11.10 by 11.10 Å at 120° (1.07 nm²) that is 25 Å high.", "dft": "Plane-wave PAW DFT in our DFT code, with a cutoff of 570 eV (around which the plane waves fade out), a 3×3 mesh of k-points centred on Γ, Gaussian smearing of 0.2 eV and a dipole correction. Each gas is one molecule in a box, at the same cutoff. Structures were converged on r²SCAN+rVV10's own forces, to 0.03 eV/Å unless a doubt says otherwise, by our optimiser, in which a learned potential only chooses the next point. Each energy is then a single point with a search for lower electronic states, magnetic ones included. The values in rev-vdW-DF2 and RPBE are such single points on r²SCAN+rVV10's structures, and not those methods' own minima or saddles. RPBE has no dispersion term, so can put a state that dispersion binds, as it does a large adsorbed molecule, far too high.", "search": "Paths were searched with the potential PET-MAD (PET-MAD-S 1.6, learned from r²SCAN without spin), with D3(BJ) added. From 3 choices of reacting atoms it relaxed 160 poses with the bonds half made, tried to climb from 0 of them to saddles, and drove the bonds from 20 other starts, and found 13 paths, repeats included. The choices were of these sorts: over one Pt atom; with the molecule's Si brought to a Pt atom bonded to nine Pt, and its Si to a Pt atom bonded to nine Pt; with only the ligand brought to a Pt atom bonded to nine Pt. A second learned potential made 64 further searches for saddles and relaxed 200 poses of the adsorbed gas. One of the lowest paths was then tried in DFT. A lower path, or another reaction altogether, may exist. Any barrier between the gas and the path's start wasn't searched for in DFT.", "zero_point_terms": "They are harmonic, from the vibrations of 10 atoms at and around the reacting bonds, with all the others held. Each is for r²SCAN+rVV10's own states, and needn't suit a method whose value is between others."}, "known_errors": ["This sort of step missed our check against measurements. Against 10 barriers from the gas to the dissociation of H₂, CH₄ and NH₃ on elemental metals, derived from experiments, r²SCAN+rVV10 was off by 0.34 eV on average (55% of their mean size), and too low in 9. Of 24 differences over 0.3 eV between those cases, r²SCAN+rVV10 had the right sign in 24, and was off by 0.26 eV (35%) on average. Most of the references are for a rigid face, where ours relaxes. That of H₂ on Ru is on the way in from the gas, where ours is a later saddle. No precursor was checked.", "In 97 random steps of this kind, searched with one potential, a second search with twice the tries found a path more than 0.1 eV lower, or one with no barrier, in 16, where barriers averaged 0.9 eV. Three slower ones hadn't ended, and neither search can find a mechanism that wasn't among its routes.", "On our structures, mostly of non-metals, VASP's single points repeated 133 of r²SCAN+rVV10's barriers to 0.008 eV on average (1% of their mean size), and 159 reaction energies to 0.012 eV (1%). A finer k-mesh moved such values by under 0.01 eV on average (under 1%), and by 0.17 eV at most.", "Energies are electronic ones, extrapolated to no smearing, with no zero-point, thermal or entropy terms and no spin–orbit coupling. They hold for this slab and coverage, and the slab's size wasn't varied for this case."], "doubts": ["Some of these results are doubtful; see the notes after them."], "reacting_bonds": {"site_and_mechanism": "with the molecule's Si brought to a Pt atom bonded to nine Pt, and its Si to a Pt atom bonded to nine Pt", "bonds_to_break": ["Si65–Si69"], "pairs_that_the_search_drew_together": ["Si65–Pt60", "Si69–Pt57"]}, "outcome": "No barrier was found along this path. DFT followed it downhill to the reacted state. It starts 0.39 eV below the reactants apart, with the gas's nearest atom 3.4 Å from one of the surface's.", "values": [{"quantity": "barrier from the path's start to its end", "definition": "No saddle was found, in r²SCAN+rVV10. The other methods didn't test that.", "eV": {"r²SCAN+rVV10": 0.0}}, {"quantity": "reaction energy, with further reactions", "definition": "The energy of the path's end less that of the reactants apart. It's negative where the step releases energy. The product is the minimum in which this path ends, and may not be the lowest. It isn't that of the equation as written, since other bonds have changed too (in the path's end, Pt53–Si69, Pt53–H71, Pt54–H71, Pt55–Si65, Pt56–Si65, Pt56–Si69, Pt57–H72, Pt60–H68 and 2 more formed, and Si65–H68, Si69–H71 and Si69–H72 parted).", "eV": {"r²SCAN+rVV10": -5.4, "rev-vdW-DF2": -4.55, "RPBE": -3.18}, "agreement": "The slab's 2 methods with dispersion agree on the sign, and span 0.85 eV, or 16% of r²SCAN+rVV10's value. RPBE, without dispersion, has the same sign as r²SCAN+rVV10.", "zero_point_term_to_add_eV": {"r²SCAN+rVV10": -0.14}}], "states": {"about": "All of these are r²SCAN+rVV10's, unless a key names another method. An atom's number is its place in the cell, and a bonded neighbour is any atom within about 1.3 times the sum of the covalent radii, which at a saddle can be a mere contact. Energies count from the surface before the step, with any arriving gas far away. Stiff vibrations are the harmonic ones above 1300 cm⁻¹, of the atoms around the reacting bonds alone. Bader's charges are left out where their basins were doubtful, and on a slab with covalent bonds between like atoms, where their signs can mislead. Löwdin's are on another scale, and are too positive by the electrons that their orbitals miss, as their mean shows. Where a molecule has no bound empty level, its LUMO is a state of its box. A d band's centre is taken from 10 eV below the Fermi level to 5 eV above. The dipole is the whole cell's, and is positive where its positive end is on top.", "in_order": [{"state": "the surface before the step", "is": "a minimum", "bonded_neighbours_Å": {"Pt57": "9 Pt at 2.78 to 2.79", "Pt60": "9 Pt at 2.77 to 2.79"}, "bader_charges_e": {"Pt57": -0.05, "Pt60": -0.05}, "loewdin_charges_e": {"Pt57": 0.12, "Pt60": 0.12, "mean of all atoms": 0.17}, "work_function_eV": 5.82, "d_band_centres_from_the_fermi_level_eV": {"Pt57": -2.42, "Pt60": -2.43}, "dipole_e_Å": 0.0}, {"state": "the arriving gas", "is": "a molecule of Si₂H₆", "lengths_Å": {"Si65–Si69": 2.33}, "stiff_vibrations_per_cm": [2208, 2215, 2216, 2217, 2226, 2226], "bonded_neighbours_Å": {"Si65": "H66 1.48, H68 1.48, H67 1.48, Si69 2.33", "Si69": "H72 1.48, H70 1.48, H71 1.48, Si65 2.33"}, "loewdin_charges_e": {"Si65": 0.4, "Si69": 0.4, "mean of all atoms": 0.05}, "homo_lumo_gap_eV": {"r²SCAN+rVV10": 7.19}}, {"state": "the path's start", "is": "no minimum, but the point from which DFT's free relaxation began, as the potential's search placed it", "energy_eV": -0.39, "lengths_Å": {"Si65–Si69": 2.35, "Si65–Pt60": 4.07, "Si69–Pt57": 4.12}}, {"state": "the path's end", "is": "a minimum", "energy_eV": -5.4, "lengths_Å": {"Si65–Si69": 3.01, "Si65–Pt60": 2.32, "Si69–Pt57": 2.28}, "stiff_vibrations_per_cm": [1405, 1412, 1419, 2065, 2114, 2217], "bonded_neighbours_Å": {"Pt57": "H72 1.75, Si69 2.28, 9 Pt at 2.74 to 2.99", "Pt60": "H68 1.75, Si65 2.32, 9 Pt at 2.74 to 2.90", "Si65": "H66 1.50, H67 1.51, Pt60 2.32, Pt56 2.36, Pt55 2.51", "Si69": "H70 1.48, Pt53 2.25, Pt57 2.28, Pt56 2.31"}, "bader_charges_e": {"Pt57": -0.48, "Pt60": -0.46, "Si65": 2.36, "Si69": 2.27, "sum over the atoms from the gas": 2.66}, "loewdin_charges_e": {"Pt57": 0.25, "Pt60": 0.25, "Si65": 0.22, "Si69": 0.22, "mean of all atoms": 0.15}, "work_function_eV": 5.12, "dipole_e_Å": 0.4, "other_bonds_since_the_reactants": "Pt53–Si69, Pt53–H71, Pt54–H71, Pt55–Si65, Pt56–Si65, Pt56–Si69, Pt57–H72, Pt60–H68 and 2 more formed, and Si65–H68, Si69–H71 and Si69–H72 parted"}]}, "structures": {"about": "Positions in Å of the reacting groups and the atoms that hold them, with the vacuum along +z. The slab is periodic in its plane, so two bonded atoms may be printed a cell apart. The minima and saddles are r²SCAN+rVV10's.", "the path's start": "Pt53 2.78 6.41 12.79; Pt54 6.94 -0.80 12.79; Pt55 5.55 1.60 12.79; Pt56 4.16 4.01 12.80; Pt57 5.55 6.41 12.81; Pt60 6.93 4.01 12.81; Pt62 6.94 8.81 12.79; Pt64 9.71 4.00 12.79; Si65 6.46 4.08 16.85; H66 6.31 3.46 18.19; H67 5.71 3.25 15.87; H68 7.91 4.06 16.49; Si69 5.64 6.28 16.93; H70 5.74 6.79 18.32; H71 4.22 6.32 16.51; H72 6.43 7.18 16.04", "the path's end": "Pt53 2.63 6.43 12.93; Pt54 6.89 -0.80 12.85; Pt55 5.53 1.50 12.81; Pt56 4.11 3.90 13.07; Pt57 5.62 6.43 12.99; Pt60 7.01 3.95 12.99; Pt62 6.96 8.82 12.87; Pt64 9.75 3.98 12.87; Si65 5.65 3.15 14.70; H66 5.73 4.04 15.90; H67 5.65 1.78 15.32; H68 8.44 3.95 14.00; Si69 4.07 5.71 14.51; H70 4.03 5.85 15.98; H71 1.98 7.65 13.97; H72 6.29 7.68 14.01"}, "notes_on_the_results": {"doubts": ["By the path's end, Pt53–Si69, Pt53–H71, Pt54–H71, Pt55–Si65, Pt56–Si65, Pt56–Si69, Pt57–H72, Pt60–H68 and 2 more formed, and Si65–H68, Si69–H71 and Si69–H72 parted too. The equation doesn't show that, and the energies include it.", "The program warned of the electronic state or energy of the surface before the step (unconfirmed nonmagnetic state).", "The program warned of the electronic state or energy of the path's start (unconfirmed nonmagnetic state).", "The program warned of the electronic state or energy of the path's end (unconfirmed nonmagnetic state)."]}, "run_times": ["search for the step's paths with the learned potential PET-MAD and D3(BJ) (72 atoms): 1,549 s on 16 vCPUs (AMD EPYC).", "first guesses at the step's saddles with the learned potential PET-MAD and D3(BJ) (72 atoms): 301 s on 16 vCPUs (AMD EPYC).", "searches for saddles and their ends with a learned potential, and not DFT (72 atoms): 45 s on one shared H100.", "relaxations with a learned potential, and not DFT, 2 runs (72 atoms): 28 to 44 s each on one shared H100.", "checks of the proposed structures with the learned potential PET-MAD and D3(BJ) (72 atoms): 75 s on 8 vCPUs (AMD EPYC).", "r²SCAN+rVV10 relaxation in our DFT code, with the learned potential PET-MAD choosing the steps (64 atoms): 84 s on 16 vCPUs (AMD EPYC).", "r²SCAN+rVV10 single point in our DFT code, with a search for lower electronic states, 3 runs (64 to 72 atoms): 1,506 to 4,769 s each on 16 vCPUs (AMD EPYC, Intel Xeon).", "r²SCAN+rVV10 relaxation of a molecule in our DFT code, with the learned potential PET-MAD choosing the steps (8 atoms): 38 s on 8 vCPUs (AMD EPYC).", "r²SCAN+rVV10 single point of a molecule in our DFT code, with a search for lower electronic states (8 atoms): 43 s on 8 vCPUs (Intel Xeon).", "r²SCAN+rVV10 search for saddles and their ends in our DFT code, with the learned potential PET-MAD choosing the steps (72 atoms): 1,173 s on 16 vCPUs (AMD EPYC).", "search for the lowest product with the learned potential PET-MAD and D3(BJ) (72 atoms): 155 s on 16 vCPUs (Intel Xeon).", "rev-vdW-DF2 single point of a molecule in our DFT code, with a search for lower electronic states (8 atoms): 44 s on 8 vCPUs (Intel Xeon).", "RPBE single point of a molecule in our DFT code, with a search for lower electronic states (8 atoms): 26 s on 8 vCPUs (Intel Xeon).", "rev-vdW-DF2 single point in our DFT code, with a search for lower electronic states, 2 runs (64 to 72 atoms): 333 to 339 s each on 16 vCPUs (AMD EPYC).", "RPBE single point in our DFT code, with a search for lower electronic states, 2 runs (64 to 72 atoms): 292 to 453 s each on 16 vCPUs (AMD EPYC).", "r²SCAN+rVV10 force constants by finite differences in our DFT code, 2 runs (64 to 72 atoms): 392 to 3,053 s each on 16 vCPUs (AMD EPYC, Intel Xeon).", "r²SCAN+rVV10 force constants by finite differences in our DFT code (8 atoms): 343 s on 8 vCPUs (Intel Xeon)."]}